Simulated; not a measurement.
{"formula": "Cu2CdSiSe3S", "space_group": "Cm", "property": "a calculation that gave no result", "of": {"calculation": "a switching path"}, "method": {"name": "a switching path, for the crystal as relaxed in r²SCAN", "program": "The DFT code for the ground state"}, "notes": ["The remaining notes are on the crystal's structure and ground state.", "r²SCAN puts Cu's and Ag's filled d levels too high, so such a compound's gap is typically 0.6 to 1.1 eV too narrow, and can close."], "structure": {"cell": {"a": 7.996, "b": 8.022, "c": 6.658, "beta": 126.3}, "sites": [["Cu", "4b", 0, 0.2357, 0], ["Cd", "2a", 0.4883, 0, 0.4791], ["Si", "2a", 0.9994, 0, 0.4806], ["Se", "2a", 0.6423, 0, 0.2172], ["Se", "4b", 0.1274, 0.2235, 0.7484], ["S", "2a", 0.0897, 0, 0.2321]], "relaxed_in": "r²SCAN", "starting_structure": "a calculated one from the Open Quantum Materials Database"}, "ground_state": {"method": "r²SCAN", "program": "dft", "energy_above_hull_meV_per_atom": 7, "magnetic_order": "none"}, "notes_on_the_results": {"notes": ["The polarisation would be the change from a reference, a non-polar structure halfway to the reversed crystal, and each one that DFT was given couldn't be relaxed, or changed too far as it relaxed. The search found only far references, which take a large shear, or a shift of over 1.2 Å for some atom or 0.56 Å as a root mean square. A real crystal may well not switch by so long a route."]}, "run_times": {"this_calculation": ["The learned potential PET-OMat, screening of polarisation-switching paths (8 atoms, 2 paths): 13 s on 4 vCPUs (AMD EPYC).", "r²SCAN relaxation, 5 runs (8 atoms): from 12 s (245 k-points, 6 steps) to 51 s (240 k-points, 12 steps) on 16 vCPUs (AMD EPYC), summing to 2.6 min.", "r²SCAN single point (8 atoms, 600 k-points): 22 s on 4 vCPUs (AMD EPYC).", "r²SCAN single point (8 atoms, 540 k-points): 18 s on 16 vCPUs (AMD EPYC).", "Together these used 48 vCPU-minutes."]}}